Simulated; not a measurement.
{"formula": "NiPd5As4", "space_group": "C2/m", "property": "electric field gradients and quadrupole couplings", "method": {"name": "r²SCAN", "program": "our DFT code", "known_error": "In our tests on 74 crystals, 83 quadrupole couplings of various elements lay typically 10% from the measured ones, and within 25% four times in five, though small ones can be far off."}, "notes": ["The gradients are for atoms at rest. Vzz is the tensor's principal value of largest size. A coupling is the size of eQVzz/h, for the isotope's tabulated quadrupole moment Q (Stone, IAEA, INDC(NDS)-0833, 2021). A site's number counts its element's sites in the structure's order.", "The gradient at Ni is less sure than the known error says. In our repeats of gradients over 0.3 × 10²¹ V/m² that passed our other checks, our DFT code's and VASP's sizes differed by over a quarter at 17 of 48 sites of Ni and 12 of 44 of Ir, against 4% of all others."], "caution": "Some of these results are doubtful; see the notes after them.", "structure": {"cell": {"a": 15.759, "b": 3.681, "c": 5.686, "beta": 102.1}, "sites": [["Ni", "2a", 0, 0, 0], ["Pd", "2c", 0, 0, 0.5], ["Pd", "4i", 0.2899, 0, 0.8829], ["Pd", "4i", 0.3213, 0, 0.4127], ["As", "4i", 0.1354, 0, 0.286], ["As", "4i", 0.4342, 0, 0.1752]], "relaxed_in": "r²SCAN", "starting_structure": "a calculated one from the Alexandria database"}, "values": {"sites": {"Ni": {"Vzz_1e21_V_per_m2": 0.72, "asymmetry": 0.39, "isotope": "61Ni", "quadrupole_coupling_size_MHz": 2.8, "highest_NQR_line_MHz": 1.44}, "Pd1": {"Vzz_1e21_V_per_m2": null}, "Pd2": {"Vzz_1e21_V_per_m2": null}, "Pd3": {"Vzz_1e21_V_per_m2": null}, "As1": {"Vzz_1e21_V_per_m2": 4.61, "asymmetry": 0.9, "Vzz_axis": "at 84° to its shortest bond (to Ni)", "isotope": "75As", "quadrupole_coupling_size_MHz": 34.6, "highest_NQR_line_MHz": 19.5}, "As2": {"Vzz_1e21_V_per_m2": 7.57, "asymmetry": 0.43, "Vzz_axis": "at 80° to its shortest bond (to Ni)", "isotope": "75As", "quadrupole_coupling_size_MHz": 56.9, "highest_NQR_line_MHz": 29.3}}}, "ground_state": {"method": "r²SCAN", "program": "our DFT code", "energy_above_hull_meV_per_atom": 77, "magnetic_order": "none"}, "notes_on_the_results": {"notes": ["In 10²¹ V/m², Vzz comes out as −3.11 (asymmetry 0.03) at Pd1, −4.58 (asymmetry 0.48) at Pd2 and −4.98 (asymmetry 0.21) at Pd3. That isn't given as a value, since it's what is left of large parts that cancel, on which our codes have disagreed.", "By Löwdin's projections, As1's p orbital along the axis of Vzz holds 1.13 electrons, and the two across it 1.18 each on average; As2's p orbital along the axis of Vzz holds 1.11 electrons, and the two across it 1.20 each on average. These counts move charge from anions to cations, so they compare only between sites with like neighbours, and to about 0.03 electron. In our tests an imbalance of under 0.2 electron followed the gradient poorly.", "At Ni, a coarser mesh of k-points may change the gradient by up to a quarter, or by 0.04 × 10²¹ V/m² where it is small.", "Where the asymmetry is near 1, Vzz's sign and axis say little."]}, "run_times": {"this_property": ["Our DFT code, r²SCAN single point with electric field gradients, 2 runs (10 atoms): 34 s (2,880 k-points) and 46 s (1,296 k-points) on 16 vCPUs.", "Our DFT code, r²SCAN single point (10 atoms, 675 k-points): 16 s on 16 vCPUs (AMD EPYC).", "Together these used 26 vCPU-minutes."]}}